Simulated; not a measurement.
{"material": "amorphous SiO₂/largely crystalline HfO₂ with an oxide layer of 75% Tc and 25% Ge", "family": "dipole layers between amorphous silica and largely crystalline hafnia", "design": {"dopant": "Ge", "codopant": "Tc", "share": 75}, "added_cations_1e14_per_cm2": {"Ge": 1.81, "Tc": 5.44}, "method": "Learned potentials made this structure. NEP89 quenched the two films, and PET-MAD relaxed them, and then, with every mass set to 25 u, melted the middle of the stack at 5000 K, held it at 3200 K for 4.5 ps, cooled it to 1400 K in 9 ps and then to 100 K, and relaxed it. r²SCAN at 500 eV (PAW, Γ point, dipole correction) then relaxed it for up to 12 steps, towards 0.12 eV/Å. Atoms tagged 0 stayed where the potentials put them, and those tagged 2 moved as one body. The undoped stacks' and crystalline oxides' values were calculated beforehand in the DFT code, with the same PAW files. A threshold shift is the vacuum step of a blank, which is the same stack with a layer of HfO₂, less this stack's. In trials with Tc alone, no chain of bonds joined the silica to the hafnia in 8 of 11 cells. The shift of such a cell is that of two separate faces with the oxide between them, and not of a bonded gate stack.", "check_against_measurements": "This method missed its check: for six elements, differences between mean shifts were 0.32 V off, where 0.25 was allowed and predicting no change gives 0.44. That supports a large change's direction, and not its size. The other quantities are unchecked. No measured shift was compared for Ge. No measured shift was compared for Tc.", "limits": "There is no silicon channel, gate metal or fixed charge, and the layer was put at the interface by hand. The potentials have no explicit long-range electrostatics. PET-MAD's energies favour large dipoles more than r²SCAN's do, so it probably exaggerates differences between layers. The slab's free faces can set its gap. The melt's height is fixed by an assumed volume for each oxide, which the added thickness mostly repeats.", "note": "This is one small glass. Its step scatters from glass to glass by 0.6 to 1.2 V, depending on the layer, so only the mean of many is a prediction. A state's shares are as the DFT code divides it among the atoms, and another division would give other shares.", "zero_of_the_shifts": "The blank only adds HfO₂ to HfO₂, which should shift nothing, yet its vacuum step lies 0.26 ± 0.05 V from that of the stack with no layer, for an unknown cause. So the zero of these shifts is unsure by about that much, and those from the blank were mostly more negative than the measured ones.", "r2SCAN": {"vacuum_step_hafnia_less_silica_eV": -1.963, "slab_gap_eV": 1.552, "highest_filled_state_shares": {"O": 0.93, "Si": 0.0, "Hf": 0.06, "Ge": 0.0, "Tc": 0.01}, "lowest_empty_state_shares": {"O": 0.48, "Si": 0.0, "Hf": 0.01, "Ge": 0.0, "Tc": 0.5}, "threshold_shift_V": 0.734, "largest_force_left_eV_per_angstrom": 0.612, "dopants": {"Ge": {"effective_coordination_number": 3.96, "oxygen_bond_angstrom": 1.755, "share_of_its_oxygens_on_Si": 0.12, "share_of_its_oxygens_on_Hf": 0.5}, "Tc": {"effective_coordination_number": 3.92, "oxygen_bond_angstrom": 1.724, "share_of_its_oxygens_on_Si": 0.04, "share_of_its_oxygens_on_Hf": 0.33}}, "Si_O_Si_bridges": 47, "oxygens_on_one_Si": 2, "O_O_bonds": 0}, "structure_from_the_learned_potentials": {"cell_angstrom": [10.5, 10.5, 32.0], "elements": "O Si O O Si Si O O O O O Si O Si O Si O O Si O O O O Si Si O Si O Si O Si O O O Si Si O O Si O O O Si O Si O Si Si Si O O O Si Si O O O Si O O O O O O O Si O O O O O O O O O Hf Hf O O O O O O O O Hf O O O O O O O Hf O O O O O O Hf Hf O O O O Hf O Hf Hf O O O Hf Hf O O O O Hf O O O Hf O Hf O O O Hf Hf Hf O Hf O Hf O Hf Hf Hf Hf O O Hf O O O O O O O Ge O O Tc O O O Tc O O O Tc O Tc O O O O O Ge O Tc O Tc O O", "tags": "100000110010011000101101101111001010101110010001001100001110001000001010212211122222122112221212211112211111122111121221112122222222221111221111111111111111111111111111111111111", "positions_angstrom": [[8.365, 9.524, 9.761], [5.124, 1.172, 6.364], [5.323, 3.706, 8.702], [8.865, 1.651, 6.067], [7.66, 2.62, 6.586], [10.136, 1.412, 7.037], [7.397, 2.098, 12.516], [3.642, 0.614, 10.438], [8.237, 4.099, 6.334], [4.528, 6.225, 8.708], [10.333, 9.216, 12.025], [8.641, 9.618, 8.194], [7.549, 8.554, 5.343], [3.316, 1.245, 11.909], [2.925, 2.812, 11.98], [0.167, 6.698, 8.728], [8.772, 8.165, 7.492], [3.753, 8.69, 9.169], [2.922, 9.993, 9.515], [9.89, 0.076, 7.916], [9.059, 4.352, 12.621], [1.321, 1.208, 15.072], [0.75, 8.021, 7.932], [9.747, 7.737, 11.657], [0.825, 10.279, 11.314], [2.434, 0.303, 8.228], [7.256, 8.873, 10.764], [8.122, 7.848, 11.666], [2.183, 3.832, 10.971], [3.332, 4.55, 10.13], [5.025, 7.752, 8.753], [9.002, 6.321, 5.524], [6.103, 1.813, 10.403], [10.246, 2.674, 8.066], [8.807, 2.822, 12.113], [6.013, 2.256, 8.899], [0.061, 0.846, 10.354], [3.163, 4.462, 7.305], [10.394, 2.327, 9.696], [1.128, 4.823, 11.672], [6.663, 10.079, 11.671], [3.552, 1.296, 5.984], [1.809, 5.321, 7.003], [1.93, 0.464, 12.324], [9.44, 5.14, 6.552], [1.423, 5.681, 8.556], [2.34, 0.419, 6.618], [0.008, 5.104, 12.805], [8.935, 7.883, 5.884], [7.305, 10.165, 7.47], [1.684, 9.36, 10.312], [0.728, 4.556, 14.154], [4.047, 4.688, 8.697], [1.264, 8.144, 6.383], [5.156, 1.198, 8.002], [0.493, 4.634, 6.282], [6.156, 8.057, 9.895], [6.234, 1.137, 11.859], [9.108, 2.903, 10.51], [9.471, 5.82, 8.03], [0.996, 1.225, 6.213], [10.416, 8.448, 5.479], [9.996, 1.958, 12.811], [2.024, 6.709, 6.136], [6.22, 2.295, 5.874], [6.49, 9.203, 6.421], [7.465, 2.416, 8.19], [5.609, 8.139, 7.277], [10.242, 7.146, 10.211], [2.268, 9.375, 6.096], [1.324, 2.994, 9.918], [5.518, 10.246, 5.687], [4.392, 5.004, 26.607], [6.375, 1.336, 18.964], [6.877, 10.252, 24.84], [8.352, 3.253, 26.227], [9.468, 6.66, 22.589], [5.566, 6.99, 20.952], [0.922, 1.455, 19.747], [1.627, 3.25, 24.841], [4.394, 8.502, 26.604], [6.874, 3.254, 24.844], [9.599, 3.261, 24.639], [4.395, 1.503, 26.604], [9.418, 0.924, 18.314], [5.762, 5.004, 25.134], [4.352, 10.255, 24.647], [2.179, 4.672, 19.265], [2.365, 0.137, 21.86], [1.627, 6.75, 24.843], [1.952, 1.498, 26.654], [9.647, 1.505, 26.593], [9.655, 3.05, 15.418], [0.513, 5.0, 25.126], [9.664, 0.001, 14.791], [7.206, 8.504, 26.655], [1.951, 4.997, 26.656], [0.159, 1.491, 22.69], [5.587, 8.568, 23.029], [7.62, 7.794, 19.537], [9.22, 10.195, 22.451], [0.516, 8.499, 25.124], [4.348, 6.755, 24.649], [1.97, 9.188, 19.553], [8.038, 1.558, 22.788], [0.032, 3.583, 20.839], [0.353, 10.094, 18.847], [3.118, 5.163, 22.377], [9.669, 2.675, 19.081], [0.517, 1.499, 25.123], [7.207, 1.502, 26.654], [5.432, 3.087, 20.936], [5.212, 1.477, 22.949], [6.649, 8.616, 21.189], [4.38, 3.446, 22.489], [1.952, 8.501, 26.655], [6.813, 1.432, 16.18], [6.876, 6.752, 24.845], [1.629, 10.25, 24.838], [1.459, 4.924, 21.303], [0.42, 6.723, 21.118], [8.269, 2.651, 20.56], [9.645, 5.005, 26.6], [9.155, 3.287, 22.388], [9.647, 8.501, 26.595], [8.353, 6.751, 26.228], [4.347, 3.258, 24.649], [9.599, 6.754, 24.639], [7.205, 5.002, 26.657], [3.097, 3.249, 26.233], [8.353, 10.251, 26.225], [5.764, 1.502, 25.133], [9.602, 10.253, 24.639], [3.099, 10.249, 26.23], [2.226, 4.699, 16.143], [6.641, 1.496, 21.155], [5.282, 3.351, 17.344], [4.424, 6.716, 22.479], [3.099, 6.749, 26.233], [5.765, 8.503, 25.132], [4.172, 10.123, 22.589], [5.32, 10.199, 20.979], [0.327, 4.94, 23.027], [1.52, 8.539, 21.319], [4.672, 5.852, 18.483], [10.199, 6.686, 12.798], [1.367, 9.948, 17.045], [7.843, 10.296, 20.97], [9.23, 5.575, 18.953], [10.412, 8.301, 15.478], [0.226, 8.559, 23.047], [10.259, 1.632, 14.501], [8.228, 8.268, 22.442], [2.849, 6.338, 13.741], [3.079, 6.143, 18.873], [8.329, 5.088, 22.332], [10.062, 5.75, 16.341], [10.363, 9.757, 20.856], [0.854, 9.696, 15.38], [2.948, 6.905, 20.475], [2.341, 7.046, 17.672], [9.936, 8.262, 18.196], [8.66, 7.067, 18.354], [2.473, 2.919, 21.728], [0.37, 4.345, 16.023], [4.302, 4.06, 14.178], [5.523, 5.028, 23.075], [8.056, 3.35, 17.837], [7.759, 6.861, 16.964], [4.653, 6.231, 15.768], [1.436, 1.558, 21.417], [2.116, 9.212, 14.398], [6.62, 2.356, 17.567], [3.102, 8.334, 22.586], [3.51, 5.34, 14.922], [4.792, 1.149, 12.633], [0.421, 3.51, 17.59]]}, "structure_after_r2SCAN": {"cell_angstrom": [10.5, 10.5, 32.0], "elements": "O Si O O Si Si O O O O O Si O Si O Si O O Si O O O O Si Si O Si O Si O Si O O O Si Si O O Si O O O Si O Si O Si Si Si O O O Si Si O O O Si O O O O O O O Si O O O O O O O O O Hf Hf O O O O O O O O Hf O O O O O O O Hf O O O O O O Hf Hf O O O O Hf O Hf Hf O O O Hf Hf O O O O Hf O O O Hf O Hf O O O Hf Hf Hf O Hf O Hf O Hf Hf Hf Hf O O Hf O O O O O O O Ge O O Tc O O O Tc O O O Tc O Tc O O O O O Ge O Tc O Tc O O", "tags": "100000110010011000101101101111001010101110010001001100001110001000001010212211122222122112221212211112211111122111121221112122222222221111221111111111111111111111111111111111111", "positions_angstrom": [[8.377, 9.52, 9.764], [5.124, 1.172, 6.364], [5.323, 3.706, 8.702], [8.865, 1.651, 6.067], [7.66, 2.62, 6.586], [10.136, 1.412, 7.037], [7.381, 2.078, 12.543], [3.609, 0.598, 10.456], [8.237, 4.099, 6.334], [4.528, 6.225, 8.708], [10.32, 9.203, 12.029], [8.641, 9.618, 8.194], [7.549, 8.554, 5.343], [3.315, 1.201, 11.94], [2.927, 2.767, 11.988], [0.167, 6.698, 8.728], [8.772, 8.165, 7.492], [3.753, 8.69, 9.169], [2.907, 9.981, 9.513], [9.89, 0.076, 7.916], [9.106, 4.298, 12.664], [1.299, 1.888, 15.412], [0.75, 8.021, 7.932], [9.747, 7.715, 11.664], [0.843, 10.256, 11.348], [2.434, 0.303, 8.228], [7.266, 8.857, 10.757], [8.122, 7.818, 11.657], [2.193, 3.847, 11.035], [3.329, 4.537, 10.142], [5.025, 7.752, 8.753], [9.002, 6.321, 5.524], [6.095, 1.799, 10.405], [10.246, 2.674, 8.066], [8.808, 2.777, 12.166], [6.013, 2.256, 8.899], [0.151, 0.87, 10.389], [3.163, 4.462, 7.305], [10.392, 2.334, 9.712], [1.225, 4.798, 11.904], [6.687, 10.064, 11.673], [3.552, 1.296, 5.984], [1.809, 5.321, 7.003], [1.944, 0.4, 12.412], [9.44, 5.14, 6.552], [1.423, 5.681, 8.556], [2.34, 0.419, 6.618], [0.018, 5.101, 12.938], [8.935, 7.883, 5.884], [7.305, 10.165, 7.47], [1.687, 9.339, 10.333], [0.539, 4.655, 14.413], [4.047, 4.688, 8.697], [1.264, 8.144, 6.383], [5.156, 1.198, 8.002], [0.493, 4.634, 6.282], [6.156, 8.056, 9.894], [6.236, 1.115, 11.856], [9.087, 2.815, 10.563], [9.471, 5.82, 8.03], [0.996, 1.225, 6.213], [10.416, 8.448, 5.479], [9.946, 1.873, 12.941], [2.024, 6.709, 6.136], [6.22, 2.295, 5.874], [6.49, 9.203, 6.421], [7.465, 2.416, 8.19], [5.609, 8.139, 7.277], [10.252, 7.12, 10.226], [2.268, 9.375, 6.096], [1.237, 3.127, 9.984], [5.518, 10.246, 5.687], [4.481, 5.296, 27.367], [6.481, 1.527, 19.761], [6.966, 10.545, 25.6], [8.44, 3.545, 26.986], [9.554, 6.982, 23.348], [5.607, 7.357, 21.627], [1.032, 1.844, 20.489], [1.716, 3.542, 25.601], [4.483, 8.794, 27.364], [6.963, 3.546, 25.604], [9.688, 3.554, 25.399], [4.484, 1.795, 27.364], [9.417, 1.302, 19.181], [5.851, 5.296, 25.894], [4.441, 10.547, 25.407], [2.125, 4.806, 19.928], [2.483, 0.45, 22.575], [1.716, 7.042, 25.603], [2.041, 1.79, 27.414], [9.736, 1.797, 27.353], [9.404, 3.045, 15.565], [0.602, 5.292, 25.886], [10.071, 0.084, 15.167], [7.295, 8.796, 27.415], [2.04, 5.29, 27.416], [0.268, 1.804, 23.442], [5.694, 8.841, 23.783], [8.143, 7.711, 20.726], [9.333, 10.5, 23.212], [0.605, 8.791, 25.883], [4.437, 7.047, 25.408], [2.023, 9.5, 20.203], [8.142, 1.845, 23.537], [0.093, 3.924, 21.585], [0.45, 10.536, 19.588], [3.26, 5.499, 22.99], [9.726, 3.087, 19.816], [0.606, 1.791, 25.883], [7.296, 1.794, 27.414], [5.519, 3.354, 21.693], [5.303, 1.76, 23.708], [6.794, 8.886, 21.986], [4.466, 3.736, 23.235], [2.041, 8.793, 27.414], [7.215, 1.38, 17.046], [6.965, 7.045, 25.604], [1.718, 10.543, 25.598], [1.537, 5.262, 22.02], [0.455, 7.043, 21.835], [8.36, 2.969, 21.314], [9.734, 5.298, 27.36], [9.248, 3.589, 23.145], [9.736, 8.794, 27.355], [8.442, 7.043, 26.987], [4.436, 3.55, 25.409], [9.688, 7.046, 25.398], [7.294, 5.295, 27.417], [3.186, 3.541, 26.993], [8.442, 10.544, 26.984], [5.853, 1.794, 25.892], [9.692, 10.546, 25.398], [3.188, 10.541, 26.99], [2.002, 4.673, 16.449], [6.74, 1.769, 21.91], [5.388, 3.201, 17.819], [4.575, 7.0, 23.224], [3.188, 7.041, 26.993], [5.854, 8.796, 25.892], [4.268, 10.404, 23.334], [5.449, 10.463, 21.762], [0.462, 5.283, 23.769], [1.607, 8.835, 21.982], [4.646, 5.876, 19.13], [10.193, 6.678, 12.825], [1.384, 10.859, 17.726], [7.961, 10.558, 21.719], [9.736, 5.768, 19.415], [11.231, 8.723, 16.23], [0.354, 8.858, 23.778], [10.27, 1.737, 14.64], [8.318, 8.61, 23.321], [3.18, 5.771, 13.967], [3.051, 6.236, 19.454], [8.438, 5.39, 23.134], [9.812, 5.575, 16.576], [10.482, 10.112, 21.592], [1.267, 10.297, 16.065], [2.87, 7.116, 20.982], [2.367, 7.04, 18.157], [10.069, 8.635, 18.936], [8.978, 7.3, 19.231], [2.538, 3.254, 22.513], [0.182, 4.208, 16.258], [4.09, 3.346, 14.866], [5.621, 5.31, 23.824], [8.044, 3.632, 18.613], [7.863, 7.257, 17.987], [4.672, 5.64, 16.246], [1.54, 1.875, 22.167], [2.748, 10.145, 15.323], [6.789, 2.415, 18.288], [3.22, 8.599, 23.196], [3.511, 4.849, 15.334], [4.799, 1.099, 12.638], [0.222, 3.486, 17.857]]}, "run_times": ["melt and quench of 2 cells with the learned potential PET-MAD, 64 runs (177 atoms): 2,318 to 9,558 s each on 4 vCPUs (AMD EPYC, Intel Xeon).", "r²SCAN relaxation, 124 runs (177 atoms): 171 to 2,116 s each on 16 vCPUs (AMD EPYC, Intel Xeon).", "HSE06 single point, 3 runs (177 atoms): 938 to 993 s each on 16 vCPUs (AMD EPYC)."]}